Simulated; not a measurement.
{"formula": "AlTiNbO6", "space_group": "P4_2nm", "property": "piezoelectric response", "method": {"name": "r²SCAN, from the Berry phases and stresses of strained cells, the Born charges and the vibrations at Γ, at 0 K", "program": "dft", "known_error": "In our tests of r²SCAN on three crystals like wurtzite, d₃₃ was 2 to 20% from the measured one, and a soft crystal's coefficients, or those whose electrons' and atoms' parts largely cancel, can be much further off."}, "notes": ["The remaining notes are on the crystal's structure and ground state.", "The gap in r²SCAN is typically 20 to 30% too narrow, by our tests."], "structure": {"cell": {"a": 4.578, "c": 8.86}, "sites": [["Al", "2a", 0, 0, 0], ["Ti", "2a", 0, 0, 0.3308], ["Nb", "2a", 0, 0, 0.666], ["O", "4c", 0.1913, 0.1913, 0.1625], ["O", "4c", 0.1953, 0.1953, 0.8384], ["O", "4c", 0.2006, 0.2006, 0.4989]], "relaxed_in": "r²SCAN", "starting_structure": "a guess, made by putting other elements into a known structure and scaling its cell"}, "values": {"largest_longitudinal_e_C_per_m2": null, "largest_longitudinal_d_pC_per_N": null, "largest_shear_d_pC_per_N": null, "size_of_hydrostatic_d_pC_per_N": null, "largest_longitudinal_g_mV_m_per_N": null, "largest_thickness_coupling_k2_percent": null, "largest_shear_thickness_coupling_k2_percent": null, "largest_clamped_film_e31f_C_per_m2": null, "largest_harvesting_figure_GPa": null, "e_C_per_m2": null, "d_pC_per_N": null}, "ground_state": {"method": "r²SCAN", "program": "dft", "energy_above_hull_meV_per_atom": 36, "magnetic_order": "none"}, "notes_on_the_results": {"notes": ["No reliable coefficients were found. A vibration at Γ is imaginary, at 92i cm⁻¹, so in r²SCAN the crystal would distort, unless zero-point motion or heat holds it. The response to a strain is given only at a minimum. That vibration's kinetic energy is 60% Nb and 39% Ti. Moving the atoms along the vibration at 92i cm⁻¹ would lower the space group to Cm or Pc, or further, depending on how its components are combined."]}, "run_times": {"this_property": ["r²SCAN DFPT Γ-point phonons, permittivity and Born charges with their ground state (18 atoms, 72 k-points, further k-points of its own for the field's response): 56 s on 16 vCPUs (Intel Xeon)."]}}